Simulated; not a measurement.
{"formula": "Y4CuAl3", "space_group": "P4/mmm", "property": "electric field gradients and quadrupole couplings", "method": {"name": "r²SCAN", "program": "dft", "known_error": "In our tests on 74 crystals, 83 quadrupole couplings of various elements lay typically 10% from the measured ones, and within 25% four times in five, though small ones can be far off."}, "notes": ["The gradients are for atoms at rest. Vzz is the tensor's principal value of largest size. A coupling is the size of eQVzz/h, for the isotope's tabulated quadrupole moment Q (Stone, IAEA, INDC(NDS)-0833, 2021). A site's number counts its element's sites in the structure's order."], "caution": "Some of these results are doubtful; see the notes after them.", "values": {"sites": {"Y1": {"Vzz_1e21_V_per_m2": -0.3, "asymmetry": 0.0}, "Y2": {"Vzz_1e21_V_per_m2": -0.86, "asymmetry": 0.0}, "Cu": {"Vzz_1e21_V_per_m2": -0.35, "asymmetry": 0.0, "Vzz_axis": "along c", "isotope": "63Cu", "quadrupole_coupling_size_MHz": 1.86, "highest_NQR_line_MHz": 0.929}, "Al1": {"Vzz_1e21_V_per_m2": -1.34, "asymmetry": 0.0, "isotope": "27Al", "quadrupole_coupling_size_MHz": 4.74, "highest_NQR_line_MHz": 1.42}, "Al2": {"Vzz_1e21_V_per_m2": -1.5, "asymmetry": 0.0, "isotope": "27Al", "quadrupole_coupling_size_MHz": 5.31, "highest_NQR_line_MHz": 1.59}}}, "structure": {"cell": {"a": 3.465, "c": 15.221}, "sites": [["Y", "2g", 0, 0, 0.1138], ["Y", "2g", 0, 0, 0.3706], ["Cu", "1c", 0.5, 0.5, 0], ["Al", "1d", 0.5, 0.5, 0.5], ["Al", "2h", 0.5, 0.5, 0.2411]], "relaxed_in": "r²SCAN", "starting_structure": "a calculated one from the Alexandria database"}, "ground_state": {"method": "r²SCAN", "program": "dft", "energy_above_hull_meV_per_atom": 52, "magnetic_order": "none"}, "notes_on_the_results": {"notes": ["At Cu, a coarser mesh of k-points changes the gradient by 19%.", "By Löwdin's projections, Cu's d orbitals hold 9.70 electrons, and dxy + dx²−y² − (dxz + dyz)/2 − dz² is −0.03, with z along the axis of Vzz. These counts move charge from anions to cations, so they compare only between sites with like neighbours, and to about 0.03 electron. A positive imbalance makes Vzz more positive, but uneven p orbitals, which aren't counted, often outweigh it.", "At Y1, Y2, Al1 and Al2, a coarser mesh of k-points may change the gradient by up to a quarter, or by 0.04 × 10²¹ V/m² where it is small."]}, "run_times": {"this_property": ["r²SCAN single point with electric field gradients (8 atoms, 2,166 k-points): 6 s on 16 vCPUs (AMD EPYC).", "r²SCAN single point with electric field gradients (8 atoms, 972 k-points): 22 s on 4 vCPUs (AMD EPYC).", "r²SCAN single point (8 atoms, 484 k-points): 15 s on 4 vCPUs (AMD EPYC).", "Together these used 4.1 vCPU-minutes."]}}